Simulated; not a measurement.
{"material": "amorphous SiO₂/largely crystalline HfO₂ with an oxide layer of 50% Eu and 50% Rb", "family": "dipole layers between amorphous silica and largely crystalline hafnia", "design": {"dopant": "Eu", "codopant": "Rb", "share": 50}, "added_cations_1e14_per_cm2": {"Eu": 3.63, "Rb": 3.63}, "method": "Learned potentials made this structure. NEP89 quenched the two films, and PET-MAD relaxed them, and then, with every mass set to 25 u, melted the middle of the stack at 5000 K, held it at 3200 K for 4.5 ps, cooled it to 1400 K in 9 ps and then to 100 K, and relaxed it. r²SCAN in VASP at 420 eV (PAW, Γ point, dipole correction) then relaxed it for up to 12 steps, towards 0.12 eV/Å. Atoms tagged 0 stayed where the potentials put them, and those tagged 2 moved as one body. A threshold shift is the vacuum step of a blank, which is the same stack with a layer of HfO₂, less this stack's. The learned potential is poor for open 4f shells, so it melted Y in place of Eu, and only the DFT relaxation tells the two apart. There Eu is trivalent, with its 4f electrons held in the core, so their levels are left out of the gap. Our DFT code has no PAW file of Eu, Gd or Yb with 4f in the core, so VASP calculated these cells. The undoped ones are our DFT code's.", "check_against_measurements": "This method missed its check: for six elements, differences between mean shifts were 0.32 V off, where 0.25 was allowed and predicting no change gives 0.44. That supports a large change's direction, and not its size. The other quantities are unchecked. No measured shift was compared for Eu. No measured shift was compared for Rb.", "limits": "There is no silicon channel, gate metal or fixed charge, and the layer was put at the interface by hand. The potentials have no explicit long-range electrostatics. PET-MAD's energies favour large dipoles more than r²SCAN's do, so it probably exaggerates differences between layers. The slab's free faces can set its gap. The melt's height is fixed by an assumed volume for each oxide, which the added thickness mostly repeats.", "note": "This is one small glass. Its step scatters from glass to glass by 0.6 to 1.2 V, depending on the layer, so only the mean of many is a prediction. A state's shares are of its weight inside VASP's PAW spheres, and another division would give other shares.", "zero_of_the_shifts": "The blank only adds HfO₂ to HfO₂, which should shift nothing, yet its vacuum step lies 0.26 ± 0.05 V from that of the stack with no layer, for an unknown cause. So the zero of these shifts is unsure by about that much, and those from the blank were mostly more negative than the measured ones.", "threshold_shift_of_all_cells_V": {"mean": -1.35, "standard_error": 0.097, "cells": 124, "mean_from_the_stack_with_no_layer": -1.085}, "r2SCAN": {"vacuum_step_hafnia_less_silica_eV": 0.526, "slab_gap_eV": 3.436, "highest_filled_state_shares": {"O": 0.88, "Si": 0.0, "Hf": 0.06, "Eu": 0.05, "Rb": 0.0}, "lowest_empty_state_shares": {"O": 0.58, "Si": 0.35, "Hf": 0.0, "Eu": 0.04, "Rb": 0.03}, "threshold_shift_V": -1.891, "largest_force_left_eV_per_angstrom": 0.062, "dopants": {"Eu": {"effective_coordination_number": 5.23, "oxygen_bond_angstrom": 2.286, "share_of_its_oxygens_on_Si": 0.35, "share_of_its_oxygens_on_Hf": 0.65}, "Rb": {"effective_coordination_number": 6.28, "oxygen_bond_angstrom": 3.003, "share_of_its_oxygens_on_Si": 0.73, "share_of_its_oxygens_on_Hf": 0.36}}, "Si_O_Si_bridges": 44, "oxygens_on_one_Si": 8, "O_O_bonds": 0}, "structure_from_the_learned_potentials": {"cell_angstrom": [10.5, 10.5, 30.0], "elements": "O O O O O Si Si O Si Si Si Si O O O O O O Si O O O Si O Si Si O Si Si O O O O O O Si O O O O Si O O O O Si Si Si O O O Si Si Si O O O O O O O Si O O O Si O O Si Si O O Hf O O O Hf Hf O O O O Hf O O Hf O O Hf O Hf O O O Hf O O O O O Hf Hf O O O O O O O Hf O O O O O O O Hf Hf Hf Hf O O O O O Hf O O Hf Hf O O Hf Hf O O Hf Hf O Hf Hf O O O O Eu Eu Rb O O Eu O Rb Rb Eu O O Rb O", "tags": "0001110111010010110000111011001110100011000101001010110000100111100011111221121121211121112222111222211222222112111211222111222222121121121112211111111111111111", "positions_angstrom": [[0.65, 7.372, 8.927], [7.923, 1.244, 9.156], [8.606, 9.774, 6.142], [1.193, 3.567, 15.125], [0.391, 9.293, 10.748], [7.651, 6.865, 10.321], [7.054, 9.508, 6.585], [7.673, 5.576, 11.349], [8.049, 2.853, 9.534], [6.681, 6.389, 12.434], [3.577, 5.791, 7.518], [3.104, 9.372, 12.67], [9.646, 9.429, 8.45], [1.666, 3.479, 5.59], [6.596, 7.666, 11.311], [0.365, 2.667, 7.689], [0.167, 3.299, 12.798], [2.546, 2.25, 13.105], [6.63, 6.561, 7.32], [2.725, 1.775, 7.212], [2.504, 6.864, 6.918], [7.392, 6.573, 8.765], [3.992, 1.605, 13.514], [2.669, 10.227, 11.336], [10.238, 10.273, 14.991], [6.426, 0.661, 8.893], [5.505, 0.899, 10.231], [0.238, 2.923, 11.214], [10.016, 9.482, 6.882], [9.395, 3.806, 5.818], [9.324, 3.186, 10.462], [9.047, 7.654, 10.423], [4.143, 10.461, 13.333], [0.58, 0.2, 6.699], [6.675, 3.174, 10.379], [1.262, 1.297, 7.702], [8.175, 3.65, 8.131], [7.003, 2.709, 5.891], [0.47, 9.328, 16.119], [2.892, 5.553, 11.581], [0.353, 3.848, 6.542], [1.536, 0.612, 9.13], [5.041, 6.431, 7.609], [4.035, 3.391, 10.301], [3.737, 4.37, 6.772], [3.72, 6.431, 12.714], [5.783, 1.675, 6.201], [3.136, 2.977, 6.207], [5.107, 2.23, 12.426], [4.432, 2.27, 5.474], [5.092, 7.135, 18.911], [7.929, 3.869, 6.544], [2.844, 4.535, 10.318], [1.294, 0.131, 10.643], [6.676, 9.743, 8.158], [6.801, 7.912, 6.416], [5.627, 1.62, 7.835], [6.175, 0.134, 5.759], [5.221, 5.751, 12.654], [0.434, 5.36, 7.159], [0.163, 8.031, 6.465], [10.173, 8.447, 9.607], [0.449, 1.326, 11.285], [9.465, 9.25, 13.963], [3.867, 7.995, 12.206], [0.928, 6.899, 7.372], [2.892, 5.455, 8.949], [7.207, 5.324, 6.434], [5.269, 2.461, 10.826], [1.147, 2.51, 13.938], [1.408, 3.753, 10.437], [3.07, 6.359, 14.16], [10.022, 2.577, 19.049], [1.563, 0.214, 22.514], [10.308, 8.319, 24.524], [0.507, 6.379, 16.292], [7.059, 8.055, 19.09], [3.31, 1.63, 22.997], [5.172, 4.09, 19.092], [6.788, 1.367, 20.862], [6.812, 0.26, 24.468], [1.519, 1.892, 19.068], [10.308, 6.879, 23.0], [6.65, 9.275, 20.69], [0.595, 1.023, 14.317], [8.679, 5.467, 20.322], [5.059, 7.993, 22.71], [1.324, 9.323, 19.12], [1.752, 0.339, 20.332], [2.719, 3.96, 17.533], [5.06, 9.466, 24.098], [8.571, 5.465, 22.514], [3.31, 0.261, 24.47], [8.557, 7.991, 22.712], [3.452, 2.933, 19.078], [4.285, 1.896, 15.029], [9.008, 0.568, 15.7], [6.806, 8.319, 24.526], [5.059, 2.744, 22.706], [6.811, 5.509, 24.469], [5.06, 4.216, 24.097], [1.602, 5.647, 20.336], [6.847, 6.389, 20.768], [10.313, 5.51, 24.474], [3.31, 5.511, 24.472], [3.311, 8.321, 24.524], [8.571, 0.213, 22.514], [1.562, 5.463, 22.514], [10.312, 0.259, 24.472], [7.637, 0.295, 17.107], [3.424, 1.534, 20.884], [8.56, 2.742, 22.712], [3.107, 4.33, 20.529], [10.278, 1.116, 20.835], [8.939, 8.844, 19.737], [1.559, 7.992, 22.713], [6.136, 9.873, 18.369], [3.204, 8.178, 18.906], [3.308, 6.881, 22.999], [6.807, 6.88, 23.0], [1.56, 9.466, 24.099], [4.32, 1.199, 18.528], [8.641, 3.566, 20.057], [3.442, 8.784, 16.997], [5.065, 0.217, 22.513], [10.312, 3.069, 24.521], [8.56, 9.465, 24.099], [6.808, 3.07, 24.523], [1.563, 2.742, 22.71], [1.562, 4.215, 24.099], [8.379, 0.073, 20.49], [3.312, 3.07, 24.523], [8.454, 6.479, 18.655], [4.925, 5.582, 20.305], [6.809, 1.632, 22.998], [0.461, 4.5, 19.147], [9.904, 3.235, 17.188], [8.563, 4.215, 24.098], [5.193, 0.248, 20.208], [6.452, 1.713, 16.714], [0.916, 4.502, 16.924], [10.311, 1.628, 22.997], [5.061, 5.466, 22.512], [10.326, 6.534, 20.897], [1.778, 6.78, 18.639], [8.191, 8.602, 17.263], [7.906, 8.306, 15.165], [2.059, 7.847, 15.542], [4.938, 4.438, 16.08], [3.544, 9.556, 20.309], [7.408, 6.644, 13.818], [10.248, 8.027, 18.12], [3.29, 6.846, 20.814], [0.094, 6.582, 12.788], [8.294, 3.164, 15.012], [4.715, 0.3, 16.511], [6.431, 9.733, 15.496], [1.945, 8.97, 13.675], [7.068, 10.32, 12.48], [8.756, 0.967, 18.682]]}, "structure_after_r2SCAN": {"cell_angstrom": [10.5, 10.5, 30.0], "elements": "O O O O O Si Si O Si Si Si Si O O O O O O Si O O O Si O Si Si O Si Si O O O O O O Si O O O O Si O O O O Si Si Si O O O Si Si Si O O O O O O O Si O O O Si O O Si Si O O Hf O O O Hf Hf O O O O Hf O O Hf O O Hf O Hf O O O Hf O O O O O Hf Hf O O O O O O O Hf O O O O O O O Hf Hf Hf Hf O O O O O Hf O O Hf Hf O O Hf Hf O O Hf Hf O Hf Hf O O O O Eu Eu Rb O O Eu O Rb Rb Eu O O Rb O", "tags": "0001110111010010110000111011001110100011000101001010110000100111100011111221121121211121112222111222211222222112111211222111222222121121121112211111111111111111", "positions_angstrom": [[0.65, 7.372, 8.927], [7.923, 1.244, 9.156], [8.606, 9.774, 6.142], [1.394, 3.791, 15.023], [0.422, 9.319, 10.751], [7.672, 6.897, 10.318], [7.054, 9.508, 6.585], [7.701, 5.651, 11.393], [8.08, 2.854, 9.53], [6.732, 6.535, 12.453], [3.577, 5.791, 7.518], [3.191, 9.483, 12.664], [9.646, 9.429, 8.45], [1.666, 3.479, 5.59], [6.624, 7.752, 11.262], [0.365, 2.667, 7.689], [0.222, 3.382, 12.779], [2.664, 2.45, 12.958], [6.63, 6.561, 7.32], [2.725, 1.775, 7.212], [2.504, 6.864, 6.918], [7.392, 6.573, 8.765], [4.074, 1.776, 13.445], [2.719, 10.275, 11.304], [10.425, 10.538, 14.994], [6.426, 0.661, 8.893], [5.511, 0.946, 10.22], [0.28, 2.971, 11.21], [10.016, 9.482, 6.882], [9.395, 3.806, 5.818], [9.357, 3.179, 10.45], [9.074, 7.665, 10.41], [4.204, 10.624, 13.288], [0.58, 0.2, 6.699], [6.706, 3.23, 10.325], [1.262, 1.297, 7.702], [8.175, 3.65, 8.131], [7.003, 2.709, 5.891], [0.627, 9.588, 16.133], [2.972, 5.626, 11.584], [0.353, 3.848, 6.542], [1.536, 0.612, 9.13], [5.041, 6.431, 7.609], [4.064, 3.44, 10.266], [3.737, 4.37, 6.772], [3.788, 6.532, 12.718], [5.783, 1.675, 6.201], [3.136, 2.977, 6.207], [5.221, 2.347, 12.383], [4.432, 2.27, 5.474], [5.321, 7.73, 18.916], [7.929, 3.869, 6.544], [2.874, 4.581, 10.344], [1.323, 0.161, 10.656], [6.676, 9.743, 8.158], [6.801, 7.912, 6.416], [5.627, 1.62, 7.835], [6.175, 0.134, 5.759], [5.29, 5.861, 12.664], [0.434, 5.36, 7.159], [0.163, 8.031, 6.465], [10.199, 8.466, 9.618], [0.5, 1.374, 11.289], [9.588, 9.531, 13.998], [3.942, 8.095, 12.192], [0.928, 6.899, 7.372], [2.892, 5.455, 8.949], [7.207, 5.324, 6.434], [5.308, 2.524, 10.782], [1.315, 2.695, 13.882], [1.434, 3.812, 10.428], [3.172, 6.501, 14.178], [10.287, 3.095, 19.02], [1.786, 0.81, 22.446], [10.53, 8.916, 24.456], [0.686, 6.602, 16.182], [7.25, 8.644, 19.111], [3.533, 2.227, 22.93], [5.418, 4.683, 19.06], [7.027, 1.978, 20.81], [7.034, 0.857, 24.401], [1.784, 2.396, 18.992], [10.531, 7.476, 22.933], [6.861, 9.893, 20.679], [0.887, 1.186, 14.299], [8.848, 6.043, 20.31], [5.281, 8.59, 22.643], [1.556, 9.838, 19.177], [1.998, 0.905, 20.304], [3.048, 4.402, 17.385], [5.282, 10.063, 24.031], [8.793, 6.062, 22.447], [3.532, 0.858, 24.403], [8.779, 8.588, 22.645], [3.706, 3.507, 19.035], [4.336, 2.162, 14.94], [9.278, 0.964, 15.667], [7.028, 8.916, 24.459], [5.282, 3.342, 22.639], [7.034, 6.106, 24.402], [5.282, 4.813, 24.03], [1.827, 6.178, 20.245], [7.046, 6.996, 20.752], [10.535, 6.107, 24.406], [3.532, 6.108, 24.404], [3.533, 8.918, 24.457], [8.793, 0.81, 22.447], [1.784, 6.06, 22.447], [10.534, 0.856, 24.404], [7.891, 0.796, 17.065], [3.649, 2.133, 20.827], [8.783, 3.339, 22.644], [3.357, 4.918, 20.465], [10.507, 1.706, 20.77], [9.126, 9.396, 19.784], [1.782, 8.588, 22.646], [6.39, 10.456, 18.36], [3.423, 8.726, 18.94], [3.531, 7.478, 22.932], [7.03, 7.477, 22.933], [1.783, 10.063, 24.032], [4.647, 1.833, 18.502], [8.967, 4.168, 20.005], [3.67, 9.257, 17.027], [5.287, 0.814, 22.446], [10.534, 3.666, 24.454], [8.783, 10.062, 24.032], [7.031, 3.667, 24.456], [1.785, 3.339, 22.642], [1.785, 4.812, 24.031], [8.591, 0.664, 20.451], [3.535, 3.666, 24.456], [8.589, 7.013, 18.629], [5.14, 6.159, 20.268], [7.032, 2.229, 22.931], [0.858, 4.945, 19.008], [10.149, 3.623, 17.132], [8.786, 4.812, 24.031], [5.432, 0.866, 20.194], [6.729, 2.176, 16.503], [1.199, 4.794, 16.804], [10.534, 2.226, 22.93], [5.284, 6.063, 22.445], [10.546, 7.072, 20.762], [2.05, 7.309, 18.537], [8.38, 9.154, 17.322], [8.051, 8.556, 15.261], [2.3, 8.083, 15.659], [5.304, 4.626, 15.964], [3.794, 10.175, 20.248], [7.458, 6.889, 13.812], [10.451, 8.494, 18.225], [3.476, 7.423, 20.748], [0.206, 6.836, 13.012], [8.596, 3.594, 14.948], [4.914, 0.71, 16.528], [6.642, 10.106, 15.471], [2.042, 9.091, 13.678], [7.166, 10.528, 12.607], [8.969, 1.52, 18.633]]}, "run_times": ["melt and quench of 2 cells with the learned potential PET-MAD, 64 runs (160 atoms): 1,997 to 6,272 s each on 4 vCPUs (AMD EPYC, Intel Xeon).", "r²SCAN relaxation in VASP, 124 runs (160 atoms): 859 to 5,820 s each on 16 vCPUs (AMD EPYC, Intel Xeon).", "HSE06 single point in VASP, 4 runs (160 atoms): 1,174 to 1,704 s each on 16 vCPUs (AMD EPYC).", "r²SCAN relaxation in VASP, with no result as it passed its time limit: 24,004 s on 16 vCPUs (AMD EPYC)."]}